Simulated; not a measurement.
{"formula": "C5H11MnNO6", "space_group": "Cc", "property": "altermagnetism and spin splitting", "method": {"name": "r²SCAN+U+rVV10 (U = 1.7 eV on Mn)", "program": "dft", "known_error": "Its classing of a given order agreed with a second analysis for all 137 antiferromagnets in our tests, and r²SCAN overstated the largest splitting by 40% in the one metal that we set against photoemission (Yang et al., arXiv:2405.12575)."}, "notes": ["A mean splitting is over a k-mesh with points where symmetry allows no splitting, which in our tests made it typically 5% too low, and can hide most of a small one.", "The remaining notes are on the crystal's structure and ground state.", "In our tests on oxides of divalent Mn or Ni, the gap in r²SCAN with a U was mostly too narrow, by up to 1.8 eV.", "r²SCAN+U+rVV10 can choose the wrong magnetic order, or give one to a crystal that really has none."], "caution": "The crystal's structure or ground state is in some doubt; see the notes after the results.", "values": {"is_altermagnet": true, "largest_spin_moment_within_a_sphere_μB": 4.27, "wave_type": "d", "mean_splitting_in_the_top_1_eV_of_filled_states_eV": 0.004, "mean_splitting_in_the_bottom_1_eV_of_empty_states_eV": 0.018, "largest_splitting_in_those_filled_states_eV": 0.022, "is_clearly_below_other_sorts_of_order": true, "best_other_order_less_best_altermagnet_meV_per_magnetic_atom": 1.1}, "structure": {"cell": {"a": 14.338, "b": 8.313, "c": 8.728, "beta": 121.8}, "sites": [["N", "4a", 0.0039, 0.1976, 0.0073], ["H", "4a", 0.0116, 0.3926, 0.8612], ["H", "4a", 0.0631, 0.2072, 0.8339], ["H", "4a", 0.0535, 0.336, 0.5186], ["H", "4a", 0.114, 0.3622, 0.199], ["H", "4a", 0.1129, 0.1676, 0.2863], ["H", "4a", 0.1766, 0.1968, 0.1595], ["H", "4a", 0.2701, 0.0425, 1.0295], ["H", "4a", 0.2964, 0.4369, 0.4468], ["H", "4a", 0.4179, 0.2626, 0.2275], ["H", "4a", 0.4418, 0.2531, 0.5212], ["H", "4a", 0.4914, 0.4265, 0.49], ["Mn", "4a", 0.3025, 0.2514, 0.7679], ["C", "4a", 0.0544, 0.2031, 0.5201], ["C", "4a", 0.1094, 0.2331, 0.1755], ["C", "4a", 0.2655, 0.4752, 0.005], ["C", "4a", 0.3298, 0.0281, 0.514], ["C", "4a", 0.4984, 0.2368, 0.3451], ["O", "4a", 0.1448, 0.1317, 0.6037], ["O", "4a", 0.2515, 0.3331, 0.948], ["O", "4a", 0.2467, 0.4752, 0.622], ["O", "4a", 0.3572, 0.1644, 0.5899], ["O", "4a", 0.3663, 0.03, 0.9237], ["O", "4a", 0.4629, 0.3682, 0.9358]], "relaxed_in": "r²SCAN+U+rVV10 (U = 1.7 eV on Mn)", "starting_structure": "a measured one from the Crystallography Open Database"}, "ground_state": {"method": "r²SCAN+U+rVV10", "program": "dft", "energy_above_hull_meV_per_atom": 120, "magnetic_order": "antiferromagnetic"}, "notes_on_the_results": {"notes": ["In the calculated order, spins are opposed in all of the Mn–Mn pairs at 6.01 Å and in all at 6.04 Å. The real crystal's pattern can be another.", "It is an altermagnet, of d-wave type. No translation or inversion takes one spin's atoms to the other's, but a glide reflection does. So the two spins' bands are split, with a sign that changes across two surfaces through Γ. Of the orders that were searched, the best that isn't an altermagnet lies 1.1 meV per Mn higher. That compares the best order of each sort on the structure and k-points of the search's rougher runs, and so leaves out what each gains by relaxing. An order that alternates from cell to cell is no altermagnet. For each of the 5 distinct ways to double the cell, the one that is most like this order was also run, with no atom moved from this order's own relaxed structure. The lowest of those, which alternates across the (100) planes, lies 1.1 meV per Mn higher. The energy that is given for the best other order counts the lowest of the doubled cells too.", "The splittings leave out spin–orbit coupling, and are between each band and the same band of the other spin at its k-point. The largest splitting found in the top 1 eV of the filled states is 0.022 eV, between −0.08 and −0.06 eV from the valence top, at the zone-boundary point k = (0.5, 0.5, −0.5). Bands are paired in order of energy, which understates a splitting where they cross. Here k is in the reciprocal axes of the conventional cell.", "The remaining notes are on the crystal's structure and ground state.", "In rougher runs, whose k-points may differ, another magnetic order has nearly the lowest one's energy, and a gap in r²SCAN+U+rVV10 that is about 0.4 eV narrower."]}, "run_times": {"this_property": ["r²SCAN+U+rVV10 single point, 6 runs (spin-polarised): from 38 s (48 atoms, 48 k-points) to 61 s (96 atoms, 24 k-points) on 16 vCPUs (AMD EPYC), summing to 4.7 min."]}}